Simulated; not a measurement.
{"formula": "AlCr2VS6", "space_group": "R3", "property": "magnetic ground state among collinear orders", "method": {"name": "r²SCAN", "program": "dft", "known_error": "On insulators without a U in our tests, it told rightly whether a magnet has a net moment or is an antiferromagnet in 124 of 135, missed measured ordered moments by 0.4 μB on average, and gave an order to 9 of 22 that really have none. Its competing phases and elements may have used any of our builds. Put on one zero, their energies agreed within 0.13 meV per atom in nine of ten, but about one magnetic run in fifty ended in another state."}, "notes": ["The moments are spins alone, and a site's is that within a sphere whose radius is about 0.4 of its atom's shortest bond.", "A label such as Cr1 counts that element's sites, in the structure's order."], "caution": "Some of these results are doubtful; see the notes after them.", "values": {"magnetic_order": "ferromagnetic", "kind_of_order_is_decided_in_this_method": true, "net_moment_μB_per_formula_unit": 8.0, "magnetisation_T": 0.54, "site_moments_μB": {"Al": 0.04, "Cr1": 2.78, "Cr2": 2.8, "V": 1.72, "S1": -0.07, "S2": -0.06}, "list_of_orders": [{"order": "parallel spins", "energy_meV_per_magnetic_atom": 0}, {"order": "spins opposed in none of the Cr2–V pairs at 3.08 Å, 2/3 of the Cr1–V pairs at 3.52 Å and half of the Cr1–Cr2 pairs at 4.43 Å", "energy_meV_per_magnetic_atom": 13.3}, {"order": "spins opposed in none of the Cr2–V pairs at 3.08 Å, 1/3 of the Cr1–V pairs at 3.52 Å and 1/3 of the Cr1–Cr2 pairs at 4.43 Å", "energy_meV_per_magnetic_atom": 17.3}, {"order": "spins opposed in all of the Cr2–V pairs at 3.08 Å, none of the Cr1–V pairs at 3.52 Å and half of the Cr1–Cr2 pairs at 4.43 Å", "energy_meV_per_magnetic_atom": 21}, {"order": "Cr opposed to V (spins opposed in all of the Cr2–V pairs at 3.08 Å, all of the Cr1–V pairs at 3.52 Å and none of the Cr1–Cr2 pairs at 4.43 Å)", "energy_meV_per_magnetic_atom": 32}]}, "structure": {"cell": {"a": 6.058, "c": 16.298}, "sites": [["Al", "3a", 0, 0, 0], ["Cr", "3a", 0, 0, 0.1912], ["Cr", "3a", 0, 0, 0.6919], ["V", "3a", 0, 0, 0.5028], ["S", "9b", 0.0008, 0.6916, 0.0952], ["S", "9b", 0.0215, 0.3548, 0.2632]], "relaxed_in": "r²SCAN", "starting_structure": "a calculated one from the Alexandria database"}, "ground_state": {"method": "r²SCAN", "program": "dft", "energy_above_hull_meV_per_atom": 49}, "notes_on_the_results": {"notes": ["By their coarse meshes of k-points, the list's energies can be several meV off.", "This is the lowest state found from 17 collinear starts. The list's distances and energies, per Cr or V atom, are from rougher runs with fewer k-points, on the structure relaxed from parallel spins. With the two compared states relaxed and with the full k-points, the best other state lies 8.9 meV per Cr or V atom higher. The list leaves out further states, from +18.4 up.", "Without a U, the gap in r²SCAN of a compound with moments on an open d shell can be several times too narrow."]}}